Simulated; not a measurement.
{"formula": "Ca3YSn12", "space_group": "P4/mmm", "property": "optical response and colour of a metal", "method": {"name": "r²SCAN", "program": "dft", "known_error": "In our tests on 21 metals, its reflectance near 633 nm missed the measured one by 4 percentage points in the median, but by 19 to 28 in copper, TiN and AuAl₂, and in an earlier test by 38 in VN."}, "notes": ["The spectrum is that of independent particles, without local fields or spin–orbit coupling. The free electrons' damping isn't calculated, but taken as 0.1 eV. The transitions between bands are smeared by 0.1 eV, and their lifetimes, which would smooth peaks and dips, are left out.", "A reflectance is a flat surface's at normal incidence, and the colour is that of its mirror reflection in daylight. They and ε are means over polarisations. The film is free-standing and has that mean ε, and the sunlight is AM1.5G. The sphere is far smaller than the wavelength, and a value for a range is a mean over photon energy.", "The lowest plasmon is taken as the first energy at which ε₁ rises through zero with an ε₂ under 2, or under 5 if that zero is sharp. The strongest peak of energy loss can lie far higher. Over 8 eV ε₁ often grazes zero, so the plasmon can be many eV wide, and another zero could have counted. Its energy hasn't been tested against measurement.", "The remaining notes are on the crystal's structure and ground state.", "r²SCAN puts grey tin, the reference for Sn, about 0.1 eV per atom too far below white tin, the metal (against the real difference in Mehl et al., arXiv:2010.07168). So a metal's formation energy can be about 0.1 eV too high for each Sn atom, as our fit to measured intermetallics also finds, with a wide scatter. That changes its energy above the hull only where elemental Sn is a competing phase."], "values": {"unscreened_plasma_energy_of_free_electrons_eV": 5.09, "polarisation_of_plasmon_and_onset": "none, as they are those of the mean ε", "lowest_plasmon_eV": 13.42, "interband_onset_eV": null, "reflectance_percent": {"450 nm": 76, "550 nm": 82, "633 nm": 82, "650 nm": 82}, "permittivity_at_633_nm": {"ε1": -30, "ε2": 22}, "interband_ε2": {"0.5 eV": 139, "0.75 eV": 113, "1 eV": 83, "1.25 eV": 50, "1.5 eV": 39, "2 eV": 20, "3 eV": 8.3, "5 eV": 5.5}, "plasmonic_quality_−ε1/ε2_at_633_nm": 1.4, "colour_CIELAB": {"L*": 92, "a*": -1, "b*": 4, "C*": 4}, "sunlight_absorbed_by_an_opaque_piece_percent": 19, "daylight_through_a_10_nm_film_percent": 18, "width_of_hyperbolic_range_eV": 0.0, "absorption_of_a_small_sphere_in_water_um2_per_um3": {"400 to 700 nm": 10, "700 to 1350 nm": 1.9}, "mean_interband_ε2_from_800_to_2500_nm": 81}, "structure": {"cell": {"a": 4.731, "c": 18.868}, "sites": [["Ca", "1a", 0, 0, 0], ["Ca", "2g", 0, 0, 0.252], ["Y", "1b", 0, 0, 0.5], ["Sn", "1c", 0.5, 0.5, 0], ["Sn", "1d", 0.5, 0.5, 0.5], ["Sn", "2h", 0.5, 0.5, 0.2498], ["Sn", "4i", 0, 0.5, 0.1254], ["Sn", "4i", 0, 0.5, 0.3763]], "relaxed_in": "r²SCAN", "starting_structure": "a calculated one from the Alexandria database"}, "ground_state": {"method": "r²SCAN", "program": "dft", "energy_above_hull_meV_per_atom": 56, "magnetic_order": "none"}, "notes_on_the_results": {"notes": ["With the transitions between bands, the lowest plasmon lies at 13.42 eV, where the mean ε₁ rises through zero and ε₂, with the free electrons' part, is 0.15.", "The mean ε₂ of the transitions between bands is already over 1 at 0.3 eV, the lowest energy that is looked at, so no onset is given. A clear window, in which it stays under 1 just above the plasmon, is looked for only where the plasmon lies under 5 eV.", "The absorption of a small sphere of it in water has no strong, clear peak between 0.5 and 5 eV, but rises to 95 μm² per μm³ by 5 eV. The sphere's plasmon needs ε₁ near −3.5 and a small ε₂."]}, "run_times": {"this_property": ["r²SCAN single point with independent-particle optics (16 atoms, 243 k-points, 242 bands, k·p interpolation between the k-points): 1.8 min on 16 vCPUs (AMD EPYC)."]}}